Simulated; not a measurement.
{"formula": "Ca3Cu3Ge", "space_group": "C2/m", "property": "orbital make-up of the electronic states", "method": {"name": "r²SCAN, with Löwdin's projections of the states", "program": "our DFT code", "known_error": "In our tests on 61 crystals, our DFT code and VASP agreed within 0.05 eV on a centre and 1 point on a share nine times in ten, but another choice of orbitals often changes a share by 10 to 60% of itself, and typically moves a centre by 0.1 eV, or by 0.3 for an early metal's d and 0.7 for a metal's p."}, "notes": ["Our DFT code projects the states on free atoms' orbitals, made orthogonal by Löwdin's method, and our own script averages over energy, so counts and shares are approximate.", "A shell's centre is the mean energy of the middle 80% of its filled states, over all its element's atoms, and its marks are the means around their 10% and 90% points. Its count includes its share of the bonds, so a formally empty shell has one too.", "Energies are from the Fermi level, and states are counted down to −12 eV, or −17 for Ge 4s and Ge 4p. A shell may have gaps between its marks, so its centre is a mean and needn't be a level. Weight in a distant band can pull a mark far out, and the centre too.", "Densities of states are of both spins, and are converged to about 5%, except beside narrow peaks and in dips. Those at the Fermi level are averaged over about 0.1 eV, so beside a steep edge they take in its tail.", "The rest of the states lies in shells that aren't named, such as most elements' outer s, or in no orbital, as between the atoms. Most metals' empty p shells aren't projected on, so their neighbours' counts and shares take in part of that weight.", "The empty d shell of Ca is projected on for the shares, and not for the counts.", "The d shell of Ca is wide enough to take in part of the neighbours' states, so its weight at the Fermi level can be too high."], "structure": {"cell": {"a": 10.49, "b": 4.28, "c": 14.493, "beta": 110.24}, "sites": [["Ca", "4i", 0.0408, 0, 0.3905], ["Ca", "4i", 0.106, 0, 0.9222], ["Ca", "4i", 0.2574, 0, 0.2339], ["Cu", "4i", 0.3578, 0, 0.46], ["Cu", "4i", 0.4074, 0, 0.9219], ["Cu", "4i", 0.4414, 0, 0.7657], ["Ge", "4i", 0.2496, 0, 0.6082]], "relaxed_in": "r²SCAN", "starting_structure": "a calculated one from the Alexandria database"}, "values": {"filled_shells": {"Cu 3d": {"electrons_per_atom": 9.8, "centre_eV": -2.99, "lower_mark_eV": -3.6, "upper_mark_eV": -2.3}, "Ge 4s": {"electrons_per_atom": 1.7, "centre_eV": -8.38, "lower_mark_eV": -9.6, "upper_mark_eV": -2.7}, "Ge 4p": {"electrons_per_atom": 3.9, "centre_eV": -2.41, "lower_mark_eV": -4.6, "upper_mark_eV": -0.4}}, "states_at_the_fermi_level_per_eV_per_atom": 0.45, "mean_states_per_eV_per_atom_in_ranges_from_the_fermi_level": {"−1.5 to 0 eV": 0.47, "−0.3 to 0 eV": 0.52, "0 to 0.3 eV": 0.43, "0 to 1.5 eV": 0.53}, "shares_at_the_fermi_level_percent": {"Ca 3d": 37, "Ge 4p": 22, "Cu 3d": 8, "Ge 4s": 1, "the rest": 33}, "states_at_the_fermi_level_per_eV_per_atom_of_its_element": {"Ca 3d": 0.39, "Cu 3d": 0.087, "Ge 4s": 0.023, "Ge 4p": 0.69}}, "ground_state": {"method": "r²SCAN", "program": "our DFT code", "energy_above_hull_meV_per_atom": 121, "magnetic_order": "none"}, "notes_on_the_results": {"notes": ["Within 1.5 eV of the Fermi level the density of states, per eV and atom and averaged over about 0.1 eV, is highest (0.76) at the upper end of that range. Within 1.5 eV of the Fermi level it is lowest (0.37) at −1.00 eV."]}, "run_times": {"this_property": ["Our DFT code, r²SCAN single point with density of states, 2 runs (14 atoms, 9×9×9 k-mesh, 17×17×17 k-mesh for the density of states): 6.5 to 8.8 min each on 16 vCPUs (Intel Xeon).", "Of these, the runs added for the analysis of the shells (methods run: r²SCAN) used 2.3 vCPU-hours.", "Of these, the runs added for the analysis of the Fermi level (methods run: r²SCAN) used 1.7 vCPU-hours.", "A calculation may also rest on runs that weren't added for it."]}}